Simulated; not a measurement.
{"formula": "Pd2Si", "space_group": "P-62m", "property": "relaxed structure and ground state", "method": {"name": "AM05", "program": "VASP 6.6.1", "in_general": "The crystal is relaxed with density functional theory in VASP, a plane-wave PAW code, using AM05, a GGA functional, with spin. DFT starts from a learned potential's guess (PET-MAD or PET-OMat) where that lies near the starting structure, and from the starting structure too where the guess goes far. A few collinear magnetic orders are tried wherever a moment survives, and the relaxation keeps the starting symmetry unless such an order lowers it. All this is at 0 K, for perfectly ordered crystals, without zero-point energy, spin–orbit coupling, a Hubbard U or long-range dispersion forces. VASP gives the energies, forces and stresses, and our own optimiser moves the atoms and the cell, with the stress corrected for the finite cutoff."}, "values": {"volume_Å3_per_atom": 13.81, "density_g_per_cm3": 9.66, "formation_energy_eV_per_atom": -0.793, "band_gap_eV": 0.0, "magnetic_order": "none"}, "structure": {"cell": {"a": 6.433, "c": 3.467}, "sites": [["Pd", "3f", 0.3943, 0, 0], ["Pd", "3g", 0.7358, 0, 0.5], ["Si", "1a", 0, 0, 0], ["Si", "2d", "1/3", "2/3", 0.5]], "relaxed_in": "AM05", "starting_structure": "a measured one from the Crystallography Open Database", "before_relaxation": {"space_group": "P-62m", "cell": {"a": 6.496, "c": 3.433}, "sites": [["Pd", "3f", 0.3938, 0, 0], ["Pd", "3g", 0.7364, 0, 0.5], ["Si", "1a", 0, 0, 0], ["Si", "2d", "1/3", "2/3", 0.5]]}}, "measured": ["Measured at an unlisted temperature: a = 6.496 Å and c = 3.433 Å (Acta Chemica Scandinavica 20, 2381, 1966; COD 9017376). The relaxed volume is 1.0% smaller. In the measured cell, the relaxed fractional coordinates put every atom within 0.01 Å of its measured place."], "notes_on_the_results": {"notes": ["Relaxed Pd₂Si: space group P-62m, 9 atoms in the primitive cell, 13.81 Å³ per atom, 9.66 g/cm³", "Neighbours: Pd1 has 5 Si (1 at 2.54 and 4 at 2.63 Å) and 6 Pd (2 at 2.80 and 4 at 2.83 Å). Pd2 has 4 Si (2 at 2.40 and 2 at 2.43 Å) and 8 Pd (2 at 2.80, 4 at 2.83 and 2 at 2.94 Å) [distorted cuboctahedron]. Si1 has 9 Pd (6 at 2.43 and 3 at 2.54 Å) [tricapped trigonal prism]. Si2 has 9 Pd (3 at 2.40 and 6 at 2.63 Å). The shortest Si–Si distance is 3.47 Å.", "Formation energy: −0.793 eV per atom, from fcc Pd (space group Fm-3m) and Si (space group Fd-3m).", "Magnetism: no moments. No lower state came from starting with parallel spins.", "Band gap (AM05): none, so it is a metal. Its electrons could fill whole bands, but these overlap the next by at least 1.64 eV. The density of states at the Fermi level, averaged over about 0.1 eV, is 0.20 per eV per atom."]}, "run_times": {"this_calculation": ["VASP, AM05 single point, 4 runs (9 atoms): from 37 s (225 k-points, spin-polarised, light settings) to 64 s (225 k-points, light settings) on 16 vCPUs, summing to 3.6 min.", "The learned potential PET-OMat, finite-difference Hessian to precondition DFT's relaxation, 2 runs (9 atoms): 8 to 12 s each on 4 vCPUs (AMD EPYC).", "VASP, AM05 relaxation, 2 runs (9 atoms, 4 steps): 2.3 min (225 k-points) and 3.4 min (432 k-points) on 16 vCPUs (AMD EPYC).", "VASP, AM05 single point with band energies (9 atoms, 396 k-points, bands at 98 k-points): 93 s on 16 vCPUs (AMD EPYC).", "Together these used 2.9 vCPU-hours."]}}